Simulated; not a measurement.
{"formula": "AuCrGeS3", "space_group": "Cmcm", "property": "magnetic ordering temperature, exchange couplings and magnons", "method": {"name": "r²SCAN fit to collinear orders' energies, with a classical Monte Carlo", "program": "The DFT code and UppASD 6.0.2", "known_error": "On insulators in our tests, it came within a quarter of the measured ordering temperature for 8 of 17, and was mostly too high."}, "notes": ["The couplings are from the energies of collinear orders, with the relaxed crystal held. 12 runs were made, in cells of up to 24 atoms. The k-meshes have 48 to 96 points.", "The Curie–Weiss temperature is much rougher than an ordering temperature, and can have the wrong sign where couplings compete.", "With the same couplings, quantum spins S would have mean-field and Curie–Weiss temperatures (S + 1)/S times as large as these classical ones.", "For Cr, Mn, Fe and Ni, r²SCAN's couplings are about 1.2 to 2.2 times too strong (judging by Alaei et al., arXiv:2504.15764). Classical spins order too low, which partly hides that in the temperature.", "The values leave out spin–orbit coupling.", "The remaining notes are on the crystal's structure and ground state.", "r²SCAN can choose the wrong magnetic order, or give one to a crystal that really has none."], "caution": "Some of these results are doubtful; see the notes after them.", "structure": {"cell": {"a": 3.553, "b": 13.511, "c": 9.584}, "sites": [["Au", "4c", 0, 0.3308, 0.25], ["Cr", "4a", 0, 0, 0], ["Ge", "4c", 0, 0.6734, 0.25], ["S", "4c", 0, 0.0469, 0.25], ["S", "8f", 0, 0.3793, 0.0161]], "relaxed_in": "r²SCAN", "starting_structure": "a calculated one from the Open Quantum Materials Database"}, "values": {"neel_temperature_K": null}, "ground_state": {"method": "r²SCAN", "program": "dft", "energy_above_hull_meV_per_atom": 96, "magnetic_order": "antiferromagnetic"}, "notes_on_the_results": {"notes": ["The fit is too poor for any of the figures below to be given as a value. Such a misfit comes from couplings of more than two spins, from orbitals that are filled differently in different orders, or from longer couplings than could be fitted.", "They are fitted to E = −Σ J e·e over pairs of unit vectors, so a positive J favours parallel spins. There are 4 couplings, out to 7.0 Å, which take in those of longer bonds. Of the couplings, 2 are too small to tell from none, and taken as none. The model lacks a coupling between spins two steps apart along a row of neighbours, at 7.1 Å, which no order in a merely doubled cell can show. The fit misses the energies by 3.0 meV per spin, where those energies span 33 meV per spin. The spins are Cr 3.0 μB, by the orders' net moments.", "The chief couplings in meV, each with the first atom's number of such neighbours and how their spins lie: Cr–Cr +12.6 (2 at 3.55 Å, parallel), −2.4 (4 at 6.99 Å, opposed).", "All of one atom's couplings add up to: Cr +34.7 meV. In such a sum each counts as positive where it favours this order. In the model, parallel spins lie 9.5 meV per spin above this order, with the structure held.", "In the model this order is stable against every small turn, so no spiral, canting or other order lies lower.", "In a classical Monte Carlo (UppASD) it orders at 54 K, against 134 K in mean field. In one direction its order has next to no stiffness, since its layers or chains are hardly coupled or since couplings cancel, and a lone layer or chain of such spins never quite orders. So the Monte Carlo's figure is only an estimate: the temperature at which the order spreads across the finite sample that was simulated, or across one of its layers. Whether and where the real crystal orders would depend on its anisotropy and on quantum fluctuations, which are left out. The Curie–Weiss temperature is +60 K for these classical spins.", "Magnons, by UppASD's linear spin-wave theory without anisotropy: their band is 40 meV wide, and long waves travel at 6.5 km/s in the fastest direction. The long waves' speed in the slowest direction couldn't be settled.", "The remaining notes are on the crystal's structure and ground state.", "In rougher runs, whose k-points may differ, another magnetic order lies only 1.7 meV per Cr above the one that is given, and has a gap in r²SCAN that is about 0.5 eV wider.", "Calculated moments can open a gap as narrow as this crystal's in one that is really a metal, as r²SCAN's do in TaSe₂, though a real gap may also be wider."]}, "run_times": {"this_property": ["r²SCAN single point, 10 runs (24 atoms, 48 k-points, spin-polarised): 11 to 24 s each on 16 vCPUs (AMD EPYC), summing to 2.5 min.", "r²SCAN single point, 2 runs (12 atoms, 96 k-points, spin-polarised): 18 to 23 s each on 4 vCPUs (AMD EPYC).", "UppASD, classical Heisenberg Monte Carlo temperature scan with the model's ground state and spin waves (4 spins and 12 couplings per cell, supercells of some thousands of spins): 28 s on 16 vCPUs (AMD EPYC).", "Together these used 50 vCPU-minutes."]}}